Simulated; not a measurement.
{"formula": "CaZrO3", "space_group": "Pnma", "property": "point defect", "of": {"defect": "interstitial Zr"}, "method": {"name": "HSE06 supercell at one k-point, with the atoms relaxed from where r²SCAN left them after a search in PBEsol, and corrected for its size, with r²SCAN's changes of energy in a larger supercell of 200 atoms", "program": "VASP 6.6.1, with our DFT code for the band gap and the permittivities, and pydefect 0.10.1 for the correction", "known_error": "This sort of defect wasn't checked systematically, but donors' levels deeper than 0.1 eV were 0.3 eV from measured ones on average, and anion vacancies' 0.5 eV; those tests had no larger supercell and no relaxation in the hybrid."}, "notes": ["Charges from +4 to 0 were calculated, in a supercell of 80 atoms whose images lie 11.2 Å apart. There, at one mean-value k-point, away from Γ, VASP relaxed 27 defect structures with PBEsol, and then, with r²SCAN, the best at each charge that the defect held. A relaxation stops, often at its first step in the second functional, once it is predicted to gain under 4 meV more in the first or 8 meV in the second, and that gain is counted. One that runs out of steps may have up to 50 meV left. The size correction (after Kumagai and Oba) uses a static permittivity of 29 to 53 by axis.", "Each charge's spin was chosen in PBEsol, at a k-point that splits degenerate levels, so a higher one may be the true one. Only its likeliest places were calculated, so a lower one may have been missed. Only the nearest neighbours are listed, so longer bonds may be left out.", "The remaining notes are on the crystal's structure and ground state.", "The gap in r²SCAN is typically 20 to 30% too narrow, by our tests."], "caution": "Some of these results are doubtful; see the notes after them.", "structure": {"cell": {"a": 5.771, "b": 8.013, "c": 5.579}, "sites": [["Ca", "4c", 0.0516, 0.25, 0.4862], ["Zr", "4a", 0, 0, 0], ["O", "4c", 0.4583, 0.25, 0.6078], ["O", "8d", 0.2002, 0.5573, 0.6975]], "relaxed_in": "r²SCAN", "starting_structure": "a measured one from the Crystallography Open Database"}, "values": {"host_band_gap_eV": 5.66, "stable_charges": [4, 2, 1, 0], "further_charges_may_be_stable": true, "transition_levels": [{"charges": "+4/+2", "above_valence_band_eV": 4.43, "below_conduction_band_eV": 1.23}, {"charges": "+2/+1", "above_valence_band_eV": 4.64, "below_conduction_band_eV": 1.02}, {"charges": "+1/0", "above_valence_band_eV": 5.28, "below_conduction_band_eV": 0.39}]}, "ground_state": {"method": "r²SCAN", "program": "our DFT code", "energy_above_hull_meV_per_atom": 0, "magnetic_order": "none"}, "notes_on_the_results": {"notes": ["VASP then relaxed the perfect cell and five of the defect's structures in HSE06, on the same lattice. The perfect cell's atoms moved by up to 0.01 Å, which gained 0.03 eV, and the defect's structures were given the same moves beforehand. The valence-band top is the perfect cell's highest level, moved by r²SCAN's step from its k-point to the true top. The gap of 5.66 eV is HSE06's by our DFT code on r²SCAN's structure, plus the 0.02 eV by which relaxing widened it at the cell's k-point.", "With r²SCAN, VASP also relaxed the states that are stable or nearly so in a larger supercell, of 200 atoms whose images lie 14.9 Å apart, and corrected them likewise. That changed their energies by −0.07 eV at +4, +0.23 eV at +3, +0.23 eV at +2, −0.05 eV at +1 and −0.03 eV at 0. HSE06 wasn't run in that cell, and its energies at those charges are given the same changes. A still larger cell might move a level by up to as much again, either way.", "As the Fermi level rises through the gap, the defect's charge goes from +4 to +2, then +1, then 0. (+4/+2) lies 4.43 eV above the valence-band top and 1.23 eV below the conduction-band bottom. It takes more than one electron at once (negative U), and there the charge +3 lies 0.18 eV higher. (+2/+1) lies 4.64 eV above the valence-band top and 1.02 eV below the conduction-band bottom. (+1/0) lies 5.28 eV above the valence-band top and 0.39 eV below the conduction-band bottom. No negative state was found to be stable in the gap.", "Counting from the valence-band top, the study from r²SCAN's energies, in HSE06's gap of 5.64 eV on r²SCAN's structure, has (+4/+2) at 4.31 eV; (+2/+1) at 4.63 eV; (+1/0) at 5.16 eV.", "At a charge of +4, it has 6 O at 1.94 to 2.25 Å, and one Ca atom has moved 0.9 Å away from it. At a charge of +2, it has 6 O at 2.06 to 2.33 Å, and one Ca atom has moved 1.4 Å away from it. At a charge of +1, with one unpaired electron and 70% of the atoms' spin on one Zr, it has 6 O at 2.17 to 2.39 Å and 1 Ca at 2.58 Å, and 2 Ca atoms have moved 0.8 Å off their sites. At a charge of 0, it has 6 O at 2.17 to 2.43 Å and 1 Ca at 2.59 Å, and 2 Ca atoms have moved 0.8 Å off their sites.", "The defect's own relaxation in HSE06 gained 0.03 eV at +4, 0.03 eV at +3, 0.02 eV at +2, 0.03 eV at +1 and 0.03 eV at 0.", "The following capture's numbers are only for information, and aren't settled, since one of its two states isn't counted as stable. At a charge of +2 the defect can capture a hole from the valence-band top, which frees 4.25 eV. The atoms then move, by 1.4 amu^½ Å in mass-weighted distance, and give 0.77 eV to phonons, so the emission peaks at 3.48 eV. Of that relaxation, 0.37 eV is the correction for the cell's size, mostly for the ions' polarisation beyond it. The motion and its forces are only those within the cell. By the forces that set off that motion, the phonons' mean energy is 73 meV, and so the Huang–Rhys factor is 11. That makes the band 0.56 eV wide at half its height in the cold, and 0.59 eV at 300 K. The two states' parabolas cross 4.0 eV up, which is the classical barrier to capture without light. Any error in HSE06's gap passes into these energies. This capture is at the level (+3/+2), 4.25 eV above the valence-band top and 1.41 eV below the conduction-band bottom. That isn't among the levels above, since the state at a charge of +3 misses being stable by 0.18 eV where it comes nearest. In that state, with one unpaired electron and 80% of the atoms' spin on two Zr, it has 6 O at 2.05 to 2.26 Å, and one Ca atom has moved 1.5 Å away from it.", "Where Zr has a partly filled d or f shell, its levels are less sure, since its starting structures and spins are r²SCAN's, and a hybrid too can misplace such a shell. No run was made at a negative charge, since the search stops where PBEsol shows no level of the defect's own for more electrons, so such a state isn't ruled out.", "HSE06 often makes so wide a gap too narrow, by a few tenths of an eV or, in the widest, by over 2 eV, so levels may lie further from one edge or both than is given, and one just inside the true gap may be missed.", "The remaining notes are on the crystal's structure and ground state.", "Learned potentials relaxed some other structures of this formula and put them higher, and DFT didn't calculate them, so one may still be lower."]}, "run_times": {"this_property": ["Our DFT code, r²SCAN single point (20 atoms, 36 k-points): 9 s on 4 vCPUs (Intel Xeon 6975P-C).", "Our DFT code, HSE06 single point with band energies (20 atoms, 24 k-points, bands at 5 k-points): 79 s on 16 vCPUs (Intel Xeon).", "Our DFT code, r²SCAN single point with band energies (20 atoms, 90 k-points, bands at 4 k-points): 9 s on 4 vCPUs (AMD EPYC 9R45).", "Our DFT code, r²SCAN DFPT Γ-point phonons, permittivity and Born charges with their ground state (20 atoms, 36 k-points, further k-points of its own for the field's response): 32 s on 16 vCPUs (AMD EPYC).", "pydefect, finite-size charge corrections, 35 runs: 2 to 5 s each on 4 vCPUs, summing to 98 s.", "Its runs, timed or not, include those on the perfect crystal, and the semilocal search for the defect's structures."]}}